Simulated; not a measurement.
{"formula": "Ba3AsN", "space_group": "C2/m", "property": "Bader charges", "method": {"name": "r²SCAN+rVV10, with Bader's analysis of the density", "program": "our DFT code", "known_error": "In our tests on over 100 crystals, our DFT code's and VASP's mean charges of an element differed by 0.01 e in the median, and by about 0.3 e at most, in perchlorates, where our DFT code's match a calculation with all the electrons."}, "notes": ["A Bader charge is not an oxidation state: in a salt it's usually smaller, and in an alloy it also counts how the atoms share the space.", "Our own script averages the atoms' charges, and gives any maximum of the density on a bond between two like atoms of a non-metal or metalloid to those atoms.", "The remaining notes are on the crystal's structure and ground state.", "The gap in r²SCAN+rVV10 is typically 20 to 30% too narrow, by our tests."], "values": {"mean_charges_e": {"Ba": 1.23, "As": -1.93, "N": -1.77}, "mean_basin_volumes_Å3": {"Ba": 28.3, "As": 48.7, "N": 17.0}}, "structure": {"cell": {"a": 12.582, "b": 7.268, "c": 6.623, "beta": 95.31}, "sites": [["Ba", "4i", 0.165, 0, 0.302], ["Ba", "8j", 0.0825, 0.2468, 0.7767], ["As", "4i", 0.335, 0, 0.7542], ["N", "2a", 0, 0, 0], ["N", "2c", 0, 0, 0.5]], "relaxed_in": "r²SCAN+rVV10", "starting_structure": "a calculated one from the Alexandria database"}, "ground_state": {"method": "r²SCAN+rVV10", "program": "our DFT code", "energy_above_hull_meV_per_atom": 0, "magnetic_order": "none"}, "run_times": {"this_property": ["Our DFT code, r²SCAN+rVV10 single point with Bader charges (10 atoms, 135 k-points): 14 s on 16 vCPUs (AMD EPYC)."]}}